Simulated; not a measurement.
{"what": "Modifying a surface, as before an etch: added F, on bare Au(111)", "coverage": "1 F atom in the cell, which is 1.1 per nm², or 1/12 for each (1×1) cell of the unreconstructed face", "series": "The coverage changes, through 1, 3, 4, 6, 9, 12, 18 and 24 in the cell.", "method": "Plane-wave PAW DFT in our DFT code, with a smooth cutoff centred on 570 eV, a shifted 4×4 mesh, a dipole correction, and Gaussian smearing of 0.2 eV, extrapolated to zero. Slabs and gases were relaxed in r²SCAN+rVV10. RPBE and rev-vdW-DF2 are single points on the r²SCAN+rVV10 structures and lattice, and of those only rev-vdW-DF2 has dispersion. The cell keeps the untreated lattice, so a modified layer can be strained. Energies have no zero-point, thermal or spin–orbit terms, and none is a barrier. Each slab's energy had a search for lower electronic states, spin-polarised ones included. Each gas is the lowest of a few shapes, in each functional's own lowest spin, which needn't be the measured ground state.", "starting_surface": "Au₆₀, over 87.4 Å². The slab was cut from the bulk crystal, with 5 atomic layers. The lowest 2 are held at the bulk's places. It lacks any reconstruction that needs a larger cell or another number of atoms, which the real clean face can have.", "search": "Basin hopping with short anneals, on the learned potentials PET-MAD-XS and PET-MAD-S (1.6), which have no spin, tried 5,949 structures, with the added atoms on the surface, in its bonds and beneath it. The lowest structures with other added elements were also tried here, first on a learned potential. The surface's own atoms could move, but none was added or lost. A structure didn't count if a molecule had come off, if two like added atoms had bonded, if one lay among the held atoms, or if it stood over 6 Å above the starting top. DFT calculated 4 of them and relaxed 4, with PET-MAD-S choosing the optimiser's steps. DFT ranked them without spin, apart from the few that had a search for lower states. The lowest in this cell needn't be the real surface's form, nor one that it can reach.", "known_errors": "This kind's check against measurements passed for structures, and missed for energies and levels. In r²SCAN+rVV10, 25 bond lengths of adatoms on metals, Si and Ge were off by a mean 1.3% (0.03 Å), and the commonest site was right in all 30 layers, though for I on Ni(100) the lowest structure was a rebuilt one, and not the measured overlayer. It overbound H, O, Cl and I on metals by a mean 12% of the bond to the free atom (0.41 eV in 14 cases, against a mark of 8%), and by 28% in the four with a halogen. On those 14, rev-vdW-DF2 erred by 12% and RPBE by 5%. They take the lowest calculated coverage, which can be below the measured one. In r²SCAN+rVV10, eight changes of a work function, ionisation energy or electron affinity were off by a mean 38% (0.51 eV, against a mark of 25%), and 11 of 12 measured signs were right. The largest error was 87% (2.6 eV), for O on diamond, where the search found a rebuilt layer that the real surface needn't have. Against nine measured enthalpies of reactions among main-group gases, the bare electronic energies were off by a mean 2% (0.16 eV) in r²SCAN+rVV10, 8% in RPBE, 5% in rev-vdW-DF2 and 2% in HSE06. Against four of tungsten's fluorides, which also lack spin–orbit coupling, r²SCAN+rVV10 overbound by a mean 7% (0.9 eV). Removal energies haven't been checked against measurements, and aren't etch rates. They can jump by several eV between coverages, with how well the hole heals. Of about 1,600 whose remaining atoms another calculation also reached, a fifth were over 10% lower with the rest in its lowest known form. RPBE's removal energies can be far below the others'. In one test each on Si, TiN and HfO₂, relaxing the slabs in RPBE at its own volume raised them by 1, 5 and 19% (up to 0.65 eV), which closed under a fifth of that difference. A second search, twice as hard and from another seed, ended over 0.05 eV a cell above or below the first in 3 of 78 plain overlayers, and in 33 of 76 rebuilt layers. Those 33 differed by a median 3% of the mean reaction energy (0.04 eV), and four by over 10%. On the same structures and one k-point, VASP differed from our DFT code by a mean 0.7% in both 173 reaction energies (0.01 eV) and 100 removal energies (0.03 eV).", "lowest_structure_in_r²SCAN+rVV10": "The added atoms lie on the surface, and break none of its back bonds.", "reaction_energies_eV (negative is downhill)": [{"reaction": "1/2 F₂(g) → F(surface)", "mean_from_the_starting_surface": {"r²SCAN+rVV10": -2.04, "RPBE": -1.37, "rev-vdW-DF2": -1.75}, "methods_on_its_sign": "they agree"}, {"reaction": "F(g) → F(surface)", "mean_from_the_starting_surface": {"r²SCAN+rVV10": -2.9, "RPBE": -2.34, "rev-vdW-DF2": -2.92}, "methods_on_its_sign": "they agree"}, {"reaction": "HF(g) → F(surface) + 1/2 H₂(g)", "mean_from_the_starting_surface": {"r²SCAN+rVV10": 0.77, "RPBE": 1.33, "rev-vdW-DF2": 0.96}, "methods_on_its_sign": "they agree"}], "taking_off_an_atom": {"about": "The energy to take one atom of the surface into the gas, alone or with ligands from within 5 Å. PET-MAD-S ranked up to 12 unlike atoms that have enough within that reach, mostly with only their own and the nearest others, and DFT relaxed what the easiest of those left behind. That had no further search, so each value is an upper bound on its reaction's energy in this cell. A lone atom was taken from a modified site. Bonds and moves are net changes, since a like atom can drop into the hole. Only these products were tried.", "from_this_surface": [{"leaves_as": "Au(g)", "its_unpaired_electrons_in_r²SCAN+rVV10": 1, "energy_eV": {"r²SCAN+rVV10": 4.37, "RPBE": 2.71, "rev-vdW-DF2": 3.82}, "methods_on_the_sign": "they agree", "bonds_cut": {"Au–Au": 7, "Au–F": 1}, "atoms_tried": 1, "largest_move_of_the_rest_Å": 0.22}, {"leaves_as": "AuF(g)", "its_unpaired_electrons_in_r²SCAN+rVV10": 0, "energy_eV": {"r²SCAN+rVV10": 4.34, "RPBE": 2.34, "rev-vdW-DF2": 3.64}, "methods_on_the_sign": "they agree", "bonds_cut": {"Au–Au": 9, "Au–F": 3}, "its_ligands": "It had none of its 1 ligand, and took 1 from other atoms.", "atoms_tried": 3, "largest_move_of_the_rest_Å": 0.24}], "from_the_starting_surface": [{"leaves_as": "Au(g)", "its_unpaired_electrons_in_r²SCAN+rVV10": 1, "energy_eV": {"r²SCAN+rVV10": 4.62, "RPBE": 3.02, "rev-vdW-DF2": 4.09}, "methods_on_the_sign": "they agree", "bonds_cut": {"Au–Au": 9}, "atoms_tried": 1, "largest_move_of_the_rest_Å": 0.1}]}, "the_modified_layer": {"about": "All in r²SCAN+rVV10, as means over each group. For the surface's own atoms, two numbers are the values before and after the modification. Bonds are judged by distance. A back bond joins two of the starting surface's atoms, other than H and terminal groups, and counts as broken once it's 25% longer or another atom has gone into it. ICOHP (more negative for a stronger covalent bond, and not a bond energy) and the bond order ICOBI come from our DFT code's own, still provisional projection, and compare only between bonds of the same elements. Bader's charges are left out where their basins are in doubt. Löwdin's depend on the projection, and show only trends.", "added_atoms": [{"atoms": "1 F, bonded to 3 Au, in an fcc hollow", "height_over_those_Å": 1.4, "Bader_charge_e": -0.66, "Löwdin_charge_e": -0.65, "F–Au": {"length_Å": 2.34, "ICOHP_eV": -0.79, "ICOBI": 0.11}}], "lowest_and_highest_added_atom_over_the_starting_top_Å": [1.38, 1.38], "mean_distance_to_the_nearest_like_added_atom_Å": {"F": 10.04}, "the_surface's_atoms": [{"atoms": "3 Au, bonded to 1 F of the added atoms", "rise_Å": -0.02, "Bader_charge_e": [-0.03, 0.13], "change_of_Löwdin_charge_e": 0.15, "back_bonds_an_atom": {"before": 9.0, "kept": 9.0}, "kept_back_bonds": {"to": "Au", "length_Å": [2.907, 2.95], "ICOHP_eV": [-0.68, -0.63], "ICOBI": [0.107, 0.102]}}], "broken_back_bonds_in_the_cell": 0}, "levels_eV": {"work_function_before_and_after": {"r²SCAN+rVV10": [5.27, 5.55], "RPBE": [4.99, 5.26], "rev-vdW-DF2": [5.44, 5.71]}, "its_change": {"r²SCAN+rVV10": 0.28, "RPBE": 0.27, "rev-vdW-DF2": 0.27}}, "other_structures": {"others_that_r²SCAN+rVV10_relaxed_to_within_0.01_to_0.2_eV_a_cell": 2, "some_with_other_sites_or_bonds (which needn't be the next lowest)": [{"r²SCAN+rVV10_energy_above_this_one_eV_a_cell": 0.09, "added_atoms": "1 F bonded to 3 Au, in an hcp hollow. Broken bonds of the surface's own: 0."}, {"r²SCAN+rVV10_energy_above_this_one_eV_a_cell": 0.13, "added_atoms": "1 F bonded to 3 Au. Broken bonds of the surface's own: 20. New ones: 19."}]}, "structure": {"about": "Relaxed in r²SCAN+rVV10, in Cartesian Å, and without its 36 deepest atoms.", "cell": [[10.044, 0.0, 0.0], [-5.022, 8.698, 0.0], [0.0, 0.0, 29.0]], "added": ["F 5.01 2.88 12.85"], "others": ["Au -3.41 8.64 11.50", "Au -0.86 7.17 11.50", "Au -0.79 4.35 11.49", "Au 4.16 7.29 11.49", "Au -0.79 1.41 11.49", "Au 1.62 5.82 11.49", "Au 4.07 1.26 11.46", "Au 6.69 5.79 11.45", "Au 4.08 4.51 11.45", "Au 6.88 2.89 11.45", "Au 1.65 2.88 11.44", "Au 1.67 8.67 11.44", "Au 5.84 1.45 9.12", "Au 3.35 2.88 9.12", "Au 5.84 4.32 9.12", "Au -1.69 8.67 9.09", "Au 8.37 2.88 9.08", "Au 3.33 5.79 9.08", "Au 5.84 7.22 9.07", "Au -1.69 5.77 9.07", "Au 3.34 8.69 9.07", "Au 0.84 4.34 9.07", "Au 0.81 7.24 9.06", "Au 0.84 1.43 9.06"]}, "run_times": ["r²SCAN+rVV10 relaxation of the starting surface in our DFT code, with other functionals' single points (60 atoms): 2,122 s on 16 vCPUs (Intel Xeon).", "r²SCAN+rVV10 relaxations of a gas in our DFT code, with other functionals' single points, 6 runs (1 to 2 atoms): 29 to 1,851 s each on 8 vCPUs (AMD EPYC).", "relaxations with the treatment undone, on the learned potential PET-MAD-S (1.6): 23 s on 32 vCPUs (AMD EPYC).", "r²SCAN+rVV10 relaxations of the surfaces that products leave behind, in our DFT code, with other functionals' single points, 2 runs (59 to 60 atoms): 1,053 to 2,267 s each on 32 vCPUs (AMD EPYC).", "basin hopping on the learned potentials PET-MAD-XS and PET-MAD-S (1.6), 2 runs (61 atoms): 537 to 772 s each on 16 vCPUs (AMD EPYC, Intel Xeon).", "r²SCAN+rVV10 relaxations of a coverage's candidates in our DFT code, with other functionals' single points (61 atoms): 6,011 s on 32 vCPUs (Intel Xeon).", "relaxations with a learned potential, and not DFT (61 atoms): 1 s on one shared H100."]}